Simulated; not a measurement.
{"title": "The residual resistivity of TiSi (FeB type) with Si on sites of Ti, 12.0 for each 100 of all its sites, which is 24% of its Ti sites", "composition, at.%": {"Ti": 38.0, "Si": 62.0}, "the perfect crystal": "TiSi (FeB type), Pnma (62)", "series": ["The residual resistivity of TiSi (FeB type) with Si on sites of Ti", "The residual resistivity of TiSi (FeB type) with defects, about 12 for each 100 of all the crystal's sites", "The residual resistivity of silicides with Si on sites of the other element, about 12 for each 100 of all the crystal's sites"], "method": "The Kubo–Greenwood formula, summed by our own script on the levels and velocities of plane-wave PAW DFT in VASP 6.6.1, in r²SCAN, PBEsol and LDA, all on structures that PBEsol relaxed at 400 eV on 2×2×2 k-points. Each method has one self-consistent run on each cell, on 8 other inequivalent k-points, at 400 eV, with a Gaussian smearing of 0.1 eV and the PBE PAW datasets Si and Ti_pv. The runs have no spin, and no moments were tried. A periodic cell conducts perfectly by itself, so each one's conductivity, as a mean over directions, was summed with an added scattering rate η of 0.1 to 0.5 eV (a Lorentzian's half width), and fitted to 1/(ρ + aη) + cη. The result is the cells' mean ρ, and the extrapolation is our own. The atoms are at rest, so it leaves out phonons, as well as grain boundaries, surfaces, spin–orbit coupling and localisation beyond the cell.", "structures found by": "Three supercells of different shapes each had 96 Ti and 96 Si sites. In each, 23 random Ti atoms were replaced by Si. Each cell was shaken and relaxed on the learned potential PET-MAD, and PBEsol then relaxed its atoms and its cell. The disorder is frozen in, and wasn't annealed. We didn't calculate whether the crystal would hold so much, or would hold it in this form, so a real film may instead have other defects, clusters or a second phase.", "our tests": "We compared about 680 of our results with about 3 defects for each 100 sites, in PBEsol, with the dilute limit by another method and program, which they needn't match exactly. In hosts with ample carriers, about 530 defects with no spin gave a median of 0.99 times that limit, with four fifths between 0.78 and 1.22 times, and all between 0.3 and 2.5. Another 70 weak scatterers, whose limit is under 5 µΩ·cm, gave 0.8 to 2.3 times, and 34 that were run with spin 0.2 to 1.9. In semimetals and other hosts with few carriers, 46 gave 0.1 to 3.3 times. That leaves out the cases that we call unresolved and ten whose guests lay in another place, and no larger amount was compared. The functionals share these errors, so their spread is no bound on them.", "lab check": "This method narrowly passed its lab check on crystals. r²SCAN (or PBEsol, for three with moments) was off by a factor of 1.32 on average, where our limit for passing is 1.35, against the measured residual resistivities of 21 crystals with 2 to 26% of vacancies or solutes. It gave 0.6 to 1.3 times the measured value, but 3.5 times for one nitride whose perfect crystal is unstable. It put in the right order all ten pairs that differ only in amount, and whose measured values differ by over 20%. None had interstitials or exchanged atoms, and none was of NiAl, TiN, Ru, Mo, Rh or Ir.", "doubts": ["Some of these results are doubtful; see the notes after them."], "results": {"r²SCAN": {"the residual resistivity, in µΩ·cm": 170, "the same from each cell alone, µΩ·cm": [175, 168, 167], "the same from η of 0.2 to 0.6 eV, µΩ·cm": 170, "the same for the perfect crystal, which should give zero, µΩ·cm": 35.7, "states at the Fermi level, per eV and atom": 0.47, "the perfect crystal's states there": 0.24}, "PBEsol": {"the residual resistivity, in µΩ·cm": 168, "the same from each cell alone, µΩ·cm": [172, 165, 166], "the same from η of 0.2 to 0.6 eV, µΩ·cm": 168, "the same for the perfect crystal, which should give zero, µΩ·cm": 35.9, "states at the Fermi level, per eV and atom": 0.51, "the perfect crystal's states there": 0.27}, "LDA": {"the residual resistivity, in µΩ·cm": 169, "the same from each cell alone, µΩ·cm": [172, 166, 167], "the same from η of 0.2 to 0.6 eV, µΩ·cm": 169, "the same for the perfect crystal, which should give zero, µΩ·cm": 36.3, "states at the Fermi level, per eV and atom": 0.52, "the perfect crystal's states there": 0.28}}, "the methods' range, as % of their mean": 1, "the resistivity over the number of defects for each 100 of all the sites, µΩ·cm": {"r²SCAN": 14, "PBEsol": 14, "LDA": 14}, "each element's rough share of the states at the Fermi level within the atoms' spheres, in r²SCAN, %": {"Ti": 84, "Si": 16}, "the relaxed cells, in PBEsol": {"density, g/cm³": 4.0, "the perfect crystal's density, g/cm³": 4.34, "swelling over the perfect crystal with as many sites, % by volume (unsure by 0.5 points or more)": 1.8, "the largest principal strain of any cell against the perfect crystal, at equal volumes, % (unsure by up to 2 points)": 2.2, "rms move of the atoms from their sites, Å": 0.49, "shortest and typical distance from an atom of the first element to the nearest of the second, Å": {"Ti–Ti": [2.89, 3.13], "Ti–Si": [2.44, 2.53], "Si–Si": [2.27, 2.38]}}, "the first cell": {"vectors, Å": [[-13.019, -0.092, 0.031], [-0.102, -14.509, -0.115], [-0.035, 0.118, 15.057]], "atoms, Å": [["Si", -5.69, -10.1, 0.04], ["Si", -3.7, -10.49, 3.63], ["Si", -3.69, -8.15, 0.73], ["Si", -0.31, -8.09, 1.87], ["Si", -6.26, -10.08, 3.11], ["Si", -1.77, -9.93, 5.91], ["Si", -3.16, -8.39, 8.06], ["Si", -2.4, -10.94, 7.98], ["Si", -3.57, -8.27, 5.62], ["Si", -0.57, -8.02, 6.93], ["Si", -5.14, -9.52, 8.02], ["Si", -5.63, -10.71, 10.09], ["Si", -3.05, -9.75, 14.29], ["Si", -3.78, -8.17, 10.69], ["Si", -0.4, -7.97, 11.94], ["Si", -6.3, -9.88, 12.81], ["Si", -3.02, -6.26, 4.33], ["Si", -3.56, -4.51, 0.73], ["Si", -0.32, -4.52, 1.84], ["Si", -6.35, -6.29, 3.13], ["Si", -5.78, -7.26, 5.24], ["Si", -3.24, -6.26, 9.35], ["Si", -4.71, -5.26, 5.79], ["Si", -0.46, -4.35, 6.92], ["Si", -6.07, -6.47, 8.13], ["Si", -3.02, -6.25, 14.37], ["Si", -3.7, -4.39, 10.74], ["Si", -0.46, -4.3, 11.87], ["Si", -6.26, -6.31, 13.22], ["Si", -3.05, -2.71, 4.29], ["Si", -3.51, -0.86, 0.88], ["Si", -0.24, -0.83, 1.97], ["Si", -6.18, -2.67, 3.21], ["Si", -2.84, -3.67, 6.48], ["Si", -0.15, -2.5, 8.46], ["Si", -2.99, -2.46, 9.32], ["Si", -3.52, -0.93, 5.84], ["Si", -0.48, -0.9, 6.81], ["Si", -6.54, -2.63, 8.33], ["Si", -4.79, -2.03, 13.16], ["Si", -0.75, -0.19, 14.77], ["Si", -2.87, -2.5, 14.43], ["Si", -3.84, -0.79, 10.89], ["Si", -1.61, -0.16, 11.42], ["Si", -7.16, -3.33, 14.28], ["Si", -4.51, -12.52, 2.73], ["Si", -3.04, -13.58, 4.28], ["Si", -3.68, -11.66, 0.59], ["Si", -0.31, -11.64, 1.85], ["Si", -6.57, -13.6, 3.25], ["Si", -1.09, -10.73, 9.91], ["Si", -2.91, -13.71, 9.25], ["Si", -3.64, -11.64, 5.72], ["Si", -0.38, -11.7, 6.75], ["Si", -6.65, -13.62, 8.13], ["Si", -1.98, -12.53, 12.31], ["Si", -3.09, -13.47, 14.3], ["Si", -3.49, -11.65, 10.5], ["Si", -12.41, -12.31, 10.82], ["Si", -6.15, -13.52, 13.16], ["Si", -10.45, -8.07, 2.56], ["Si", -9.9, -9.99, 4.17], ["Si", -9.87, -7.94, 0.28], ["Si", -6.68, -8.25, 1.67], ["Si", -12.65, -9.96, 3.34], ["Si", -10.63, -8.16, 7.42], ["Si", -7.46, -9.2, 9.3], ["Si", -9.84, -9.88, 9.16], ["Si", -10.22, -7.86, 5.13], ["Si", -6.97, -8.39, 6.91], ["Si", -12.37, -9.6, 8.38], ["Si", -9.49, -9.8, 14.16], ["Si", -10.04, -7.89, 10.66], ["Si", -6.9, -8.04, 11.52], ["Si", -12.82, -9.94, 13.31], ["Si", -7.47, -3.85, 4.75], ["Si", -8.72, -5.76, 4.22], ["Si", -10.07, -4.6, 0.82], ["Si", -6.87, -4.46, 1.63], ["Si", -12.67, -6.43, 3.4], ["Si", -10.54, -5.96, 8.57], ["Si", -7.68, -4.31, 9.99], ["Si", -8.07, -6.72, 9.45], ["Si", -10.2, -4.67, 5.85], ["Si", -6.88, -4.55, 7.0], ["Si", -12.91, -6.28, 8.38], ["Si", -11.28, -3.44, 13.06], ["Si", -8.15, -5.51, 14.51], ["Si", -10.49, -5.57, 13.59], ["Si", -10.17, -4.48, 10.88], ["Si", -6.78, -4.26, 12.16], ["Si", -12.85, -6.24, 13.37], ["Si", -9.62, -2.81, 4.4], ["Si", -10.09, -0.88, 0.82], ["Si", -6.86, -0.87, 1.84], ["Si", -12.77, -2.82, 3.35], ["Si", -7.42, -0.84, 10.02], ["Si", -9.29, -2.41, 9.42], ["Si", -10.15, -0.93, 5.82], ["Si", -6.91, -0.87, 6.75], ["Si", -10.94, -3.59, 8.13], ["Si", -9.52, -2.57, 14.48], ["Si", -10.28, -0.72, 10.92], ["Si", -6.7, -0.98, 12.19], ["Si", -0.35, -2.13, 13.35], ["Si", -10.6, -11.74, 2.62], ["Si", -9.81, -13.6, 4.18], ["Si", -9.99, -11.74, 0.42], ["Si", -6.88, -11.77, 1.62], ["Si", -12.72, -13.57, 3.27], ["Si", -9.44, -13.77, 9.19], ["Si", -10.37, -11.81, 5.72], ["Si", -7.01, -11.7, 6.72], ["Si", -0.15, -13.55, 8.16], ["Si", -12.54, -0.11, 10.41], ["Si", -9.58, -13.51, 14.2], ["Si", -10.09, -11.81, 10.67], ["Si", -7.07, -11.8, 11.7], ["Si", -12.79, -13.25, 13.22], ["Ti", -2.11, -9.85, 1.8], ["Ti", -4.46, -8.12, 3.12], ["Ti", -1.26, -8.04, 4.37], ["Ti", -1.23, -8.01, 9.56], ["Ti", -5.6, -9.98, 5.5], ["Ti", -2.18, -9.79, 11.97], ["Ti", -4.51, -8.05, 13.2], ["Ti", -1.18, -8.0, 14.5], ["Ti", -2.16, -6.31, 1.91], ["Ti", -4.44, -4.53, 3.13], ["Ti", -1.2, -4.48, 4.45], ["Ti", -5.41, -6.29, 0.61], ["Ti", -2.33, -6.19, 6.92], ["Ti", -4.51, -4.33, 8.21], ["Ti", -1.4, -4.45, 9.48], ["Ti", -2.26, -6.21, 11.89], ["Ti", -4.45, -4.52, 13.24], ["Ti", -1.25, -4.4, 14.47], ["Ti", -5.57, -6.09, 10.68], ["Ti", -2.13, -2.68, 1.91], ["Ti", -4.46, -0.81, 3.23], ["Ti", -1.19, -0.87, 4.38], ["Ti", -5.33, -2.63, 0.71], ["Ti", -4.61, -0.81, 8.21], ["Ti", -5.4, -2.7, 5.7], ["Ti", -2.42, -2.62, 11.96], ["Ti", -5.54, -2.67, 10.68], ["Ti", -2.15, -13.53, 1.82], ["Ti", -1.29, -11.74, 4.27], ["Ti", -5.43, -13.62, 0.57], ["Ti", -2.3, -13.54, 6.75], ["Ti", -4.66, -12.04, 8.06], ["Ti", -5.52, -13.57, 5.55], ["Ti", -4.45, -11.6, 13.0], ["Ti", -1.24, -11.51, 14.54], ["Ti", -5.64, -13.5, 10.48], ["Ti", -8.74, -9.91, 1.74], ["Ti", -7.85, -8.28, 4.17], ["Ti", -11.76, -9.87, 0.75], ["Ti", -8.92, -9.97, 6.72], ["Ti", -12.02, -9.83, 5.82], ["Ti", -8.75, -9.83, 11.75], ["Ti", -11.01, -8.07, 13.09], ["Ti", -7.57, -8.16, 14.34], ["Ti", -11.87, -9.76, 10.83], ["Ti", -8.57, -6.42, 1.8], ["Ti", -10.95, -4.6, 3.2], ["Ti", -11.88, -6.42, 0.75], ["Ti", -8.7, -6.47, 6.83], ["Ti", -12.09, -6.34, 5.87], ["Ti", -8.63, -6.19, 11.96], ["Ti", -12.01, -6.28, 10.78], ["Ti", -8.68, -2.7, 1.99], ["Ti", -10.96, -1.01, 3.23], ["Ti", -7.81, -0.97, 4.4], ["Ti", -11.99, -2.71, 0.65], ["Ti", -8.75, -2.72, 6.91], ["Ti", -11.12, -0.86, 8.25], ["Ti", -11.92, -2.77, 5.79], ["Ti", -8.72, -2.57, 11.96], ["Ti", -11.08, -0.77, 13.35], ["Ti", -7.68, -0.74, 14.51], ["Ti", -11.91, -2.7, 10.72], ["Ti", -8.77, -13.55, 1.8], ["Ti", -7.97, -11.73, 4.26], ["Ti", -11.89, -13.48, 0.72], ["Ti", -8.86, -13.55, 6.72], ["Ti", -11.11, -11.92, 8.18], ["Ti", -7.92, -11.73, 9.24], ["Ti", -12.08, -13.71, 5.69], ["Ti", -8.68, -13.68, 11.81], ["Ti", -10.93, -11.61, 13.08], ["Ti", -7.7, -11.66, 14.25]]}, "notes_on_the_results": {"doubts": ["The perfect crystal should give zero, but gives 36 µΩ·cm in r²SCAN, 36 µΩ·cm in PBEsol and 36 µΩ·cm in LDA, as the fit can take low transitions between a crystal's own bands for scattering. But these cells' spectrum in PBEsol is flat on average up to 0.3 eV, and each method's value is within 10% of what its lowest 0.05 eV gives with no fit, so the fit probably doesn't err so here.", "The perfect crystal has few or slow carriers, which so few k-points sample poorly, so with few or weak defects the value may be off severalfold.", "In the relaxation up to 19% of a cell's atoms on sites moved by over 0.6 Å, so the lattice has partly rebuilt itself, and the name says only how it began."]}, "run_times": ["relaxations with the learned potential PET-MAD, and not DFT, 4 runs (192 atoms): 41 to 146 s each on 4 vCPUs (AMD EPYC, Intel Xeon).", "PBEsol relaxation, in VASP, 6 runs (192 atoms): 1,471 to 5,079 s each on 32 vCPUs (AMD EPYC, Intel Xeon).", "r²SCAN single point with optical matrix elements, in VASP, 6 runs (192 atoms): 2,031 to 2,743 s each on 32 vCPUs (AMD EPYC).", "PBEsol single point with optical matrix elements, in VASP, 6 runs (192 atoms): 1,187 to 1,934 s each on 32 vCPUs (AMD EPYC, Intel Xeon).", "LDA single point with optical matrix elements, in VASP, 6 runs (192 atoms): 1,778 to 2,431 s each on 32 vCPUs (AMD EPYC)."]}